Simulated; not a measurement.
{"formula": "NaBa4B10O18ClF2", "space_group": "P2_1/c", "property": "electric field gradients and quadrupole couplings", "method": {"name": "r²SCAN", "program": "dft", "known_error": "In our tests on 74 crystals, 83 quadrupole couplings of various elements lay typically 10% from the measured ones, and within 25% four times in five, though small ones can be far off."}, "notes": ["The gradients are for atoms at rest. Vzz is the tensor's principal value of largest size. A coupling is the size of eQVzz/h, for the isotope's tabulated quadrupole moment Q (Stone, IAEA, INDC(NDS)-0833, 2021). A site's number counts its element's sites in the structure's order.", "The remaining notes are on the crystal's structure and ground state.", "The gap in r²SCAN is typically 20 to 30% too narrow, by our tests."], "caution": "Some of these results are doubtful; see the notes after them.", "structure": {"cell": {"a": 6.74, "b": 11.453, "c": 13.118, "beta": 118.99}, "sites": [["Na", "2a", 0, 0, 0], ["Ba", "4e", 0.3023, 0.0319, 0.8034], ["Ba", "4e", 0.3595, 0.2049, 0.5309], ["B", "4e", 0.053, 0.2012, 0.1947], ["B", "4e", 0.1607, 0.7188, 0.6993], ["B", "4e", 0.2172, 0.7274, 0.5263], ["B", "4e", 0.2556, 0.0088, 0.2562], ["B", "4e", 0.4821, 0.191, 0.2877], ["O", "4e", 0.0404, 0.2487, 0.2943], ["O", "4e", 0.0549, 0.0678, 0.196], ["O", "4e", 0.0775, 0.6996, 0.5709], ["O", "4e", 0.1531, 0.7327, 0.4117], ["O", "4e", 0.2644, 0.24, 0.1989], ["O", "4e", 0.2698, 0.6091, 0.764], ["O", "4e", 0.3429, 0.695, 0.2472], ["O", "4e", 0.4455, 0.7432, 0.6023], ["O", "4e", 0.4566, 0.0672, 0.3111], ["Cl", "2c", 0, 0, 0.5], ["F", "4e", 0.3392, 0.0596, 0.0224]], "relaxed_in": "r²SCAN", "starting_structure": "a measured one from the Crystallography Open Database"}, "values": {"sites": {"Na": {"Vzz_1e21_V_per_m2": -1.64, "asymmetry": 0.38, "isotope": "23Na", "quadrupole_coupling_size_MHz": 4.12, "highest_NQR_line_MHz": 2.11}, "Ba1": {"Vzz_1e21_V_per_m2": -6.89, "asymmetry": 0.24, "isotope": "137Ba", "quadrupole_coupling_size_MHz": 39.3, "highest_NQR_line_MHz": 19.8}, "Ba2": {"Vzz_1e21_V_per_m2": 10.9, "asymmetry": 0.49, "isotope": "137Ba", "quadrupole_coupling_size_MHz": 62.2, "highest_NQR_line_MHz": 32.3}, "B1": {"Vzz_1e21_V_per_m2": 0.53, "asymmetry": 0.58, "isotope": "11B", "quadrupole_coupling_size_MHz": 0.524, "highest_NQR_line_MHz": 0.277}, "B2": {"Vzz_1e21_V_per_m2": -0.61, "asymmetry": 0.77, "isotope": "11B", "quadrupole_coupling_size_MHz": 0.602, "highest_NQR_line_MHz": 0.329}, "B3": {"Vzz_1e21_V_per_m2": 2.6, "asymmetry": 0.16, "isotope": "11B", "quadrupole_coupling_size_MHz": 2.55, "highest_NQR_line_MHz": 1.28}, "B4": {"Vzz_1e21_V_per_m2": 2.52, "asymmetry": 0.09, "isotope": "11B", "quadrupole_coupling_size_MHz": 2.47, "highest_NQR_line_MHz": 1.24}, "B5": {"Vzz_1e21_V_per_m2": -0.46, "asymmetry": 0.39, "isotope": "11B", "quadrupole_coupling_size_MHz": 0.448, "highest_NQR_line_MHz": 0.23}, "O1": {"Vzz_1e21_V_per_m2": 9.64, "asymmetry": 0.46, "isotope": "17O", "quadrupole_coupling_size_MHz": 5.97, "highest_NQR_line_MHz": 1.72}, "O2": {"Vzz_1e21_V_per_m2": 7.48, "asymmetry": 0.1, "isotope": "17O", "quadrupole_coupling_size_MHz": 4.63, "highest_NQR_line_MHz": 1.39}, "O3": {"Vzz_1e21_V_per_m2": 7.83, "asymmetry": 0.3, "isotope": "17O", "quadrupole_coupling_size_MHz": 4.85, "highest_NQR_line_MHz": 1.43}, "O4": {"Vzz_1e21_V_per_m2": 9.22, "asymmetry": 0.16, "isotope": "17O", "quadrupole_coupling_size_MHz": 5.71, "highest_NQR_line_MHz": 1.7}, "O5": {"Vzz_1e21_V_per_m2": 9.06, "asymmetry": 0.73, "isotope": "17O", "quadrupole_coupling_size_MHz": 5.61, "highest_NQR_line_MHz": 1.55}, "O6": {"Vzz_1e21_V_per_m2": 9.52, "asymmetry": 0.5, "isotope": "17O", "quadrupole_coupling_size_MHz": 5.9, "highest_NQR_line_MHz": 1.69}, "O7": {"Vzz_1e21_V_per_m2": 9.45, "asymmetry": 0.68, "isotope": "17O", "quadrupole_coupling_size_MHz": 5.85, "highest_NQR_line_MHz": 1.63}, "O8": {"Vzz_1e21_V_per_m2": 7.66, "asymmetry": 0.83, "isotope": "17O", "quadrupole_coupling_size_MHz": 4.74, "highest_NQR_line_MHz": 1.29}, "O9": {"Vzz_1e21_V_per_m2": 7.53, "asymmetry": 0.38, "isotope": "17O", "quadrupole_coupling_size_MHz": 4.66, "highest_NQR_line_MHz": 1.36}, "Cl": {"Vzz_1e21_V_per_m2": -4.17, "asymmetry": 0.04, "Vzz_axis": "at 88° to its shortest bond (to Ba)", "isotope": "35Cl", "quadrupole_coupling_size_MHz": 8.24, "highest_NQR_line_MHz": 4.12}, "F": {"Vzz_1e21_V_per_m2": 1.77, "asymmetry": 0.9}}}, "ground_state": {"method": "r²SCAN", "program": "dft", "energy_above_hull_meV_per_atom": 0, "magnetic_order": "none"}, "notes_on_the_results": {"notes": ["Among the atoms of Cl, Vzz lies along 2 different directions.", "By Löwdin's projections, Cl's p orbital along the axis of Vzz holds 1.90 electrons, and the two across it 1.83 each on average. These counts move charge from anions to cations, so they compare only between sites with like neighbours, and to about 0.03 electron. In our tests an imbalance of under 0.2 electron followed the gradient poorly.", "Where the asymmetry is near 1, Vzz's sign and axis say little."]}, "run_times": {"this_property": ["r²SCAN single point with electric field gradients (72 atoms, 54 k-points): 35 s on 16 vCPUs (AMD EPYC).", "r²SCAN single point (72 atoms, 54 k-points): 67 s on 16 vCPUs (AMD EPYC).", "Together these used 27 vCPU-minutes."]}}